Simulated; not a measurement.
{"formula": "KLiO", "space_group": "Cmce", "property": "lattice thermal conductivity", "of": {"temperature_K": 300}, "method": {"name": "the phonons' Boltzmann equation with three-phonon, four-phonon and isotope scattering, and wave-like tunnelling between branches, on forces from r²SCAN", "program": "The DFT code, phono3py 4.13 and FourPhonon 1.3, with our own scripts for the force constants", "known_error": "In our tests near 300 K, some in PBEsol, crystals that were too anharmonic for this method or had imaginary modes came out at 0.3 to 4 times the measured value."}, "notes": ["The crystal is taken as perfectly ordered, and any mixing of its elements on one kind of site, as in a solid solution, would usually lower the conductivity, and greatly if their masses differ widely.", "Wavevectors q are in the reciprocal axes of the conventional cell.", "The remaining notes are on the crystal's structure and ground state.", "The gap in r²SCAN is typically 20 to 30% too narrow, by our tests."], "caution": "Some of these results are doubtful; see the notes after them.", "values": {"conductivity_W_per_m_K": null}, "structure": {"cell": {"a": 8.586, "b": 6.357, "c": 6.392}, "sites": [["K", "8d", 0.1771, 0, 0], ["Li", "8f", 0, 0.1249, 0.3739], ["O", "8f", 0, 0.1699, 0.6668]], "relaxed_in": "r²SCAN", "starting_structure": "a calculated one from the Materials Project"}, "ground_state": {"method": "r²SCAN", "program": "dft", "energy_above_hull_meV_per_atom": 8, "magnetic_order": "none"}, "notes_on_the_results": {"notes": ["The conductivity isn't settled, since at 300 K the calculated widths of its phonons are on average 9.6% of their frequencies, and we trust this perturbation theory only up to 8%. Without four-phonon scattering, whose calculated rates are unsure once they are so high, the mean width would be 6.1%. The fitted force constants give no imaginary phonon.", "The solution itself came to 1.57 W/(m K), as a mean over directions. That and the figures below may be far off, and count as no values. In our tests, crystals that were too anharmonic mostly came out at 0.4 to 0.9 times their measured conductivities, but CuI at 4 times. The force constants were fitted to the forces in 118 randomly displaced supercells, with Born charges found by perturbation theory with r²SCAN.", "By direction, the solution came to 0.84 W/(m K) along a, 1.94 along b and 1.92 along c.", "The heat capacity is 2.31 MJ/(m³ K). In displacements as large as classical thermal motion's, the cubic forces are 20% of the harmonic ones. The strongest bonds set that figure, which says little of a loosely held atom. Over all the modes, most of which carry little heat, the phonons' widths are on average 9.6% of their frequencies, and would be 6.1% without four-phonon scattering. Four-phonon collisions make 27% of the scattering of those that carry the heat.", "Half of the heat is carried by phonons below 272 cm⁻¹, and nine tenths below 443, in a spectrum that reaches 701 and whose widest gap runs from 511 to 547. Half is carried by free paths of over 1.7 nm, in modes that hold 6.4% of the heat capacity. Half is carried by phonons that are faster than 3.2 km/s, and half by those that live longer than 0.58 ps. These medians follow whichever modes still carry the heat, so more scattering can raise them. Those figures are of the mean over directions. In the worst one, half of the heat is carried by modes that hold 2.1% of the heat capacity, and the carriers' velocities have a median component that way of 2.0 km/s, and their lifetimes a median of 0.55 ps. In the best, those are 3.3%, 3.1 km/s and 0.59 ps.", "By frequency, in steps of 50 cm⁻¹ from zero, the shares of the heat are 13, 19, 6, 5, 3, 8, 26, 5, 5 and 5%, with 4% above 500. By branch, counted from the lowest at each wavevector, the first 6 carry 10, 6, 6, 7, 2 and 1%, and the other 30 together 67%.", "These are the 8 modes with the largest shares of the heat on this mesh of 630 wavevectors, each with its number of equivalent wavevectors, its frequency, speed and lifetime, and their joint share: branch 4 at q = (0, 0, 1/7), ×2, 51 cm⁻¹, 6.6 km/s, 2.2 ps, 1.2%; branch 4 at q = (0, 1/9, 1/7), ×4, 66 cm⁻¹, 6.3 km/s, 1.3 ps, 1.0%; branch 3 at q = (0, 0, 1/7), ×2, 33 cm⁻¹, 4.2 km/s, 4.4 ps, 1.0%; branch 1 at q = (1/5, 1/9, 0), ×4, 30 cm⁻¹, 3.9 km/s, 2.9 ps, 1.0%; branch 4 at q = (0, 1/9, 0), ×2, 41 cm⁻¹, 6.9 km/s, 1.8 ps, 0.8%; branch 2 at q = (0, 1/9, 0), ×2, 26 cm⁻¹, 4.3 km/s, 4.2 ps, 0.7%; branch 4 at q = (1/5, 1/9, 1/7), ×8, 66 cm⁻¹, 5.4 km/s, 0.61 ps, 0.7%; branch 3 at q = (0, 1/9, 1/7), ×4, 38 cm⁻¹, 3.9 km/s, 2.1 ps, 0.7%. The modes nearest Γ also stand for the longer waves that the mesh misses, so their shares, and those of the lowest frequencies, depend on the mesh. The four-phonon rates are sampled at random, so the lifetime and share of a mode that is scattered mostly that way can be far off.", "It would be 36% higher without four-phonon scattering, 2% higher with one isotope of each element, and 1% lower by relaxation times, which treat every collision as resisting the flow. Tunnelling between modes gives 26% of it, or 0.41 W/(m K), which is left out of the shares of the heat above. Our own correction for the longest sound waves, which phono3py's mesh samples poorly, gives 3% of the conductivity. In grains of 100 nm, whose walls scatter every phonon, it is 1.54 W/(m K), or 98% as much. That includes 0.41 W/(m K) of tunnelling, which was calculated again with the walls' scattering added to the modes' widths. Of the heat in those grains, tunnelling aside, half is carried below 275 cm⁻¹ and nine tenths below 445, and the lowest three branches carry 22%. With tunnelling, the conductivity within such a grain is 0.83 W/(m K) along a, 1.90 along b and 1.88 along c. Tunnelling isn't calculated again for the mean values without four-phonon scattering and with one isotope of each element, but is held at 0.41 W/(m K).", "By the fitted force constants, the lowest optical mode at Γ is 24 cm⁻¹, with 48% of its kinetic energy on K and 48% on O; and the lowest mode of the waves that double the cell, at the zone-boundary point q = (1, 0, 0), is 22 cm⁻¹, with 60% of its kinetic energy on O and 37% on K. Under 40 cm⁻¹ the fit can be off by tens of cm⁻¹, and can hide a weak instability. A mode can be low because its atoms are heavy, so these shares needn't show which atom is held most loosely.", "At 300 K its phonons are strongly damped. Heat then also shifts their frequencies, which is left out, and can change the value by a third or more.", "A separate calculation of its harmonic spectrum, by frozen waves, found no imaginary mode at its own wavevectors."]}, "run_times": {"this_property": ["Drawing of randomly displaced supercells: 3 s on 4 vCPUs (Intel Xeon).", "r²SCAN single point, 94 runs: from 8 s (36 atoms, 4 k-points) to 23 s (48 atoms, 2×2×2 k-mesh) on 4 vCPUs (AMD EPYC), summing to 23 min.", "r²SCAN single point, 28 runs: from 5 s (60 atoms, 6 k-points) to 14 s (60 atoms, 2×2×2 k-mesh) on 16 vCPUs, summing to 3.5 min.", "r²SCAN DFPT permittivity and Born charges with their ground state (12 atoms, 60 k-points, further k-points of its own for the field's response): 10 s on 16 vCPUs (AMD EPYC).", "phono3py and FourPhonon, phonon Boltzmann transport with three-phonon scattering and randomly sampled four-phonon processes, after a fit of force constants to given forces (12 atoms, 630 three-phonon q-points): 2.4 min on 16 vCPUs (AMD EPYC).", "Together these used 3.2 vCPU-hours."]}}